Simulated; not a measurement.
{"molecule": "Co(CO)2", "what": "The cross section and rate for the ionisation of dicarbonylcobalt by electrons, with its polarisability, in the gas", "formula": "C2CoO2", "ligands": {"CO": "carbonyl"}, "about": "Each species is calculated as one molecule in vacuum, in its lowest form found. Molecules are chosen to fill series, and some have never been made.", "series": ["The ions of M(CO)2, in the gas", "The ions of CoL2 (L neutral), in the gas", "The ions of Co(CO)ₙ, in the gas"], "method": {"structure": "The lowest form found of the neutral, a doublet, from starts that the learned potential OrbMol-v2 proposed. It was relaxed in ωB97X-D3(BJ), in PySCF.", "cross_section": "The binary-encounter-Bethe (BEB) model of Kim and Rudd (Phys. Rev. A 50, 3954), a formula with no fitted constant, on the binding and kinetic energies of Hartree–Fock orbitals from PySCF 2.15.1. Those are in def2-TZVP. The level with the largest share (70%) of the orbital that ωB97X-D3(BJ)'s ion lacks is moved to ωB97M-V's vertical ionisation energy, as is any that lies above that, and the others keep Hartree–Fock's energies, which are often too deep. The rates depend strongly on those levels, so they're rougher than the peak. It's the total over all the ions that a collision gives, but leaves out excitation followed by autoionisation. Orbitals of like energies are listed together. Atoms beyond Ne have that basis uncontracted, and SBKJC core potentials, after Huo and Kim (Chem. Phys. Lett. 319, 576). Ionisation from those cores is left out.", "on_G₀W₀'s_levels": "The same sum, on ωB97X-D3(BJ)'s orbitals in that basis, with their binding energies from PySCF's G₀W₀ (density-fitted, by analytic continuation), and with no level moved. Each estimates a band of the photoelectron spectrum, without spin–orbit coupling, though beyond about 20 eV a real band often breaks up into satellites. Levels that DFT puts deeper than 40 eV only keep DFT's energies, and are marked so. A level's make-up is Löwdin's, in the free atoms' orbitals. Each spin has levels of its own, which only roughly stand for the ion's multiplets.", "dipole_and_polarisability": "ωB97M-V without its VV10 term, in PySCF, with all electrons in x2c-TZVPPall and diffuse functions. The polarisability is the electronic part alone, from the dipole in small static fields."}, "checks_against_measurements": ["On 1 measured peak cross section of a transition metal's compound, BEB on Hartree–Fock's levels is off by 0.30 Å² (2.0%), but that is too few to judge. BEB on G₀W₀'s levels is off by 9.7%.", "The rates, and the cross sections away from the peak, aren't checked.", "On 23 measured first photoelectron bands of transition metals' compounds (mostly closed shells), G₀W₀ is off by a mean of 0.25 eV (2.6%) and at most 0.7 eV, which passes the limit of 5% that was set beforehand. Their deeper levels aren't checked.", "On 16 measured polarisabilities (of hydrides, halides, three metallocenes and OsO4), ωB97M-V is off by a mean of 0.31 Å³ (3.6%), which passes the limit of 6% that was set beforehand, as do its trends. It had no case like this one, so this counts as unchecked."], "doubts": ["Some of these results are doubtful; see the notes after them."], "vertical_ionisation_energy_eV": {"ωB97M-V": 6.95, "PBE0-D3(BJ)": 7.03, "r²SCAN-D4": 7.37, "B2GP-PLYP-D3(BJ)": 7.9, "CCSD(T)": 7.28}, "Hartree–Fock_orbitals_[binding_eV,kinetic_eV,electrons]": [[4.6, 32.2, 1, "moved to the ionisation energy"], [10.4, 160.0, 2], [12.3, 201.4, 1], [12.5, 152.7, 1], [14.0, 193.0, 2], [14.3, 212.8, 1], [15.6, 216.9, 1], [16.9, 49.2, 1], [17.7, 52.5, 3], [18.1, 55.9, 6], [19.0, 51.3, 1], [19.7, 84.7, 1], [22.7, 70.6, 4], [41.8, 78.1, 4], [75.9, 113.1, 3], [82.6, 115.1, 3], [119.4, 59.8, 1], [125.1, 60.5, 1], [310.0, 436.2, 4], [562.9, 794.5, 4]], "BEB_cross_section_Å²": {"8 eV": 0.165, "10 eV": 0.477, "12 eV": 0.796, "15 eV": 1.28, "20 eV": 2.28, "30 eV": 4.59, "50 eV": 6.93, "70 eV": 7.8, "100 eV": 8.11, "200 eV": 7.26, "500 eV": 4.81, "1000 eV": 3.09}, "its_peak": {"eV": 101, "Å²": 8.11}, "BEB_rate_coefficient_for_Maxwellian_electrons_m³_per_s": {"kT = 2 eV": {"value": 5.1e-16, "with_the_methods'_highest_and_lowest_ionisation_energies": [2.8e-16, 5.1e-16]}, "kT = 3 eV": {"value": 2.4e-15, "with_the_methods'_highest_and_lowest_ionisation_energies": [1.6e-15, 2.4e-15]}, "kT = 5 eV": {"value": 1.1e-14, "with_the_methods'_highest_and_lowest_ionisation_energies": [8.7e-15, 1.1e-14]}, "kT = 10 eV": {"value": 5e-14, "with_the_methods'_highest_and_lowest_ionisation_energies": [4.4e-14, 5e-14]}}, "on_G₀W₀'s_levels": {"G₀W₀_levels_[binding_eV,kinetic_eV,electrons,make-up]": [[6.8, 129.9, 1, "63% Co 3d, 34% Co 4s"], [7.6, 152.3, 3, "74% Co 3d"], [7.8, 204.8, 1, "100% Co 3d"], [8.5, 208.4, 1, "100% Co 3d"], [8.6, 175.6, 2, "85% Co 3d"], [9.3, 213.3, 1, "100% Co 3d"], [14.6, 51.1, 2, "46% C 2s, 32% C 2p"], [16.2, 55.0, 8, "68% O 2p, 29% C 2p"], [16.2, 63.0, 2, "30% O 2p, 22% C 2p"], [19.2, 69.9, 4, "51% O 2p, 21% C 2s"], [35.3, 79.2, 4, "58% O 2s"], [66.3, 113.6, 3, "100% Co 3p", "DFT's"], [68.2, 114.3, 3, "100% Co 3p", "DFT's"], [105.2, 60.0, 2, "97% Co 3s", "DFT's"], [283.0, 435.4, 4, "100% C 1s", "DFT's"], [525.6, 793.7, 4, "100% O 1s", "DFT's"]], "BEB_cross_section_Å²": {"8 eV": 0.107, "10 eV": 0.618, "12 eV": 1.17, "15 eV": 1.89, "20 eV": 3.59, "30 eV": 6.55, "50 eV": 9.42, "70 eV": 10.5, "100 eV": 10.9, "200 eV": 9.72, "500 eV": 6.44, "1000 eV": 4.13}, "its_peak": {"eV": 100, "Å²": 10.9}, "BEB_rate_coefficient_for_Maxwellian_electrons_m³_per_s": {"kT = 2 eV": 6.5e-16, "kT = 3 eV": 3.4e-15, "kT = 5 eV": 1.6e-14, "kT = 10 eV": 7.1e-14}, "agreement": "Its first level, at 6.79 eV, is 2% below ωB97M-V's vertical ionisation energy. Its peak is 34% above that on Hartree–Fock's levels, and its rate at kT = 3 eV is 39% above theirs."}, "in_ωB97M-V": {"dipole_moment_D": 0.0, "mean_polarisability_Å³": 11.1}, "atoms_in_ωB97X-D3(BJ)_Å": "Co 0.000 0.000 0.000; C -1.009 -1.444 -0.385; O -1.644 -2.354 -0.628; C 1.008 1.444 0.387; O 1.643 2.354 0.631", "notes_on_the_results": {"doubts": ["CCSD(T) is unsure, since its triples move it by 0.77 eV for the vertical ionisation energy.", "In the reference determinant of B2GP-PLYP-D3(BJ), Co(CO)2 is a mixture of spins (⟨S²⟩ is 0.92, against 0.75 for a pure doublet), which makes B2GP-PLYP-D3(BJ) less sure."]}, "run_times": ["ωB97X-D3(BJ) relaxations of a neutral species, with its vibrations, and its single points in four functionals and with spin–orbit coupling, and its ions at that structure, its Hartree–Fock orbitals and its dipole in small fields, in PySCF (5 atoms): 530 s on 4 vCPUs (AMD EPYC).", "ωB97X-D3(BJ) single points of a neutral and its cation, with the neutral's Hartree–Fock orbitals and G0W0 levels, in PySCF (5 atoms): 93 s on 4 vCPUs (AMD EPYC)."]}